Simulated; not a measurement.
{"formula": "SrZnSi", "space_group": "C2/m", "property": "relaxed structure and formation energy", "method": {"name": "r²SCAN", "program": "dft", "known_error": "On alloys and other crystals with few anions or none in our tests, it missed measured formation enthalpies by 0.05 eV per atom and volumes by 1.5% on average. Its competing phases and elements may have used any of our builds. Put on one zero, their energies agreed within 0.13 meV per atom in nine of ten, but about one magnetic run in fifty ended in another state."}, "notes": ["A learned potential took the relaxation's first steps, and DFT finished it. No distortion of lower symmetry was looked for, except any that an order of spins or orbitals brings, so the crystal may be unstable against one.", "The hull is built from a list of measured and predicted phases of these elements, in the same method. Most of those were relaxed by a learned potential and then loosely by DFT, which in a few left the potential's cell as it was.", "The states at the Fermi level are averaged over about 0.1 eV.", "The formation energy is relative to fcc Sr (ferromagnetic in r²SCAN, unlike the real metal; the moments lower that metal by about 8 meV per Sr atom), hcp Zn and diamond Si."], "structure": {"cell": {"a": 10.852, "b": 4.568, "c": 7.611, "beta": 135.62}, "sites": [["Sr", "4i", 0.0486, 0, 0.2955], ["Zn", "4i", 0.3327, 0, 0.9059], ["Si", "4i", 0.3479, 0, 0.2891]], "relaxed_in": "r²SCAN", "before_relaxation": {"source": "a guess, made by putting other elements into a known structure and scaling its cell", "space_group": "C2/m", "cell": {"a": 10.735, "b": 4.584, "c": 7.429, "beta": 131.54}, "sites": [["Sr", "4i", 0.0447, 0, 0.2979], ["Zn", "4i", 0.3436, 0, 0.911], ["Si", "4i", 0.3368, 0, 0.2894]]}}, "values": {"formation_energy_eV_per_atom": -0.385, "energy_above_hull_meV_per_atom": 134, "cohesive_energy_eV_per_atom": 3.03, "band_gap_eV": 0.0, "states_at_fermi_level_per_eV_per_atom": 0.14, "unenhanced_sommerfeld_coefficient_mJ_per_K2_per_mol_of_atoms": 0.33, "density_g_per_cm3": 4.56, "volume_Å3_per_atom": 21.99, "magnetic_order": "none", "dimensions_of_bonding": 3, "is_polar": false, "nearest_neighbours_Å": {"Si–Si": 2.46, "Zn–Si": 2.67, "Sr–Zn": 3.09}, "neighbours": {"Sr": "6 Zn at 3.09 to 3.47 Å, 6 Si at 3.13 to 3.38 Å and 3 Sr (1 at 3.81 and 2 at 3.82 Å)", "Zn": "3 Si (2 at 2.67 and 1 at 2.80 Å), 1 Zn at 2.79 Å and 6 Sr at 3.09 to 3.47 Å", "Si": "1 Si at 2.46 Å, 3 Zn (2 at 2.67 and 1 at 2.80 Å) and 6 Sr at 3.13 to 3.38 Å"}, "lowest_mixture_of_other_formulas": [{"formula": "Sr3Zn2Si4", "space_group": "C2/m", "share_of_atoms": 0.5, "formation_energy_eV_per_atom": -0.518, "structure_is_from": "Alexandria"}, {"formula": "Sr3Zn4Si2", "space_group": "C2/m", "share_of_atoms": 0.5, "formation_energy_eV_per_atom": -0.403, "structure_is_from": "Alexandria"}], "energy_above_that_mixture_meV_per_atom": 75}, "measured": ["Measured on SrZnSi (Ni2In type, P63/mmc): density 4.13 g/cm³ (direct density measurement)."], "notes_on_the_results": {"notes": ["The crystal lies 134 meV per atom above another structure of this formula, one from the Materials Project in space group P6_3/mmc. That structure has a formation energy of −0.519 eV per atom and 23.8 Å³ per atom, and is listed with 6 atoms in its primitive cell. On its own mesh of k-points, that structure's gap is zero in r²SCAN. The Materials Project or the COD lists a sample in that space group.", "No lower state came from starting with parallel spins.", "Its electrons could fill whole bands, but these overlap the next by at least 0.76 eV."]}, "run_times": {"relaxation_and_ground_state": ["The learned potential PET-MAD, first guess at the structure, which DFT may not use (6 atoms): 15 s on 4 vCPUs (AMD EPYC).", "r²SCAN single point, 5 runs (6 atoms): from 12 s (75 k-points, spin-polarised) to 27 s (768 k-points) on 4 vCPUs (Intel Xeon), summing to 84 s.", "r²SCAN relaxation (6 atoms, 320 k-points, 6 steps): 5 s on 16 vCPUs (AMD EPYC).", "r²SCAN single point with band energies (6 atoms, 360 k-points, bands at 468 k-points): 4 s on 16 vCPUs (AMD EPYC).", "Together these used 9.0 vCPU-minutes."]}}